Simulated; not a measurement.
{"material": "amorphous SiO₂/largely crystalline HfO₂ with an oxide layer of 50% Lu and 50% Nb, at 3.6×10¹⁴ cations/cm²", "family": "thinner and thicker dipole layers between amorphous silica and largely crystalline hafnia", "design": {"dopant": "Lu", "codopant": "Nb", "share": 50, "cations": 4}, "added_cations_1e14_per_cm2": {"Lu": 1.81, "Nb": 1.81}, "method": "Learned potentials made this structure. NEP89 quenched the two films, and PET-MAD relaxed them, and then, with every mass set to 25 u, melted the middle of the stack at 5000 K, held it at 3200 K for 4.5 ps, cooled it to 1400 K in 9 ps and then to 100 K, and relaxed it. r²SCAN at 500 eV (PAW, Γ point, dipole correction) then relaxed it for up to 12 steps, towards 0.12 eV/Å. Atoms tagged 0 stayed where the potentials put them, and those tagged 2 moved as one body. The undoped stacks' and crystalline oxides' values were calculated beforehand in the DFT code, with the same PAW files. A threshold shift is the vacuum step of a blank, which is the same stack with a layer of HfO₂, less this stack's. The blank's layer has as many cations as this one. What HSE06 adds to the blank is taken from a blank with eight. No cell was tested for whether bonds still join the silica to the hafnia.", "check_against_measurements": "At this dose the method failed its check. With La, Al and Y, mean shifts from the blank were 0.165 V off, where predicting no shift gives 0.166, though the three came out in the measured order. From the stack with no layer, which wasn't the check's zero, they were 0.05 V off. The measured values were interpolated or scaled from other doses, and the other elements and quantities are unchecked at this one. No measured shift was compared for Lu. No measured shift was compared for Nb.", "limits": "There is no silicon channel, gate metal or fixed charge, and the layer was put at the interface by hand. The potentials have no explicit long-range electrostatics. PET-MAD's energies favour large dipoles more than r²SCAN's do, so it probably exaggerates differences between layers. The slab's free faces can set its gap. The melt's height is fixed by an assumed volume for each oxide, which the added thickness mostly repeats.", "note": "This is one small glass. Its step scatters from glass to glass by 0.6 to 1.2 V, depending on the layer, so only the mean of many is a prediction. A state's shares are as the DFT code divides it among the atoms, and another division would give other shares.", "zero_of_the_shifts": "The blank only adds HfO₂ to HfO₂, which should shift nothing, yet its vacuum step lies 0.21 ± 0.05 V from that of the stack with no layer, for an unknown cause. So the zero of these shifts is unsure by about that much, and those from the blank were mostly more negative than the measured ones. This layer's mean shift is negative from the blank and positive from the stack with no layer, so the calculation doesn't show which way it moves a threshold.", "threshold_shift_of_all_cells_V": {"mean": -0.045, "standard_error": 0.076, "cells": 127, "mean_from_the_stack_with_no_layer": 0.175}, "r2SCAN": {"vacuum_step_hafnia_less_silica_eV": -1.443, "slab_gap_eV": 3.675, "highest_filled_state_shares": {"O": 0.95, "Si": 0.0, "Hf": 0.04, "Lu": 0.01, "Nb": 0.01}, "lowest_empty_state_shares": {"O": 0.31, "Si": 0.01, "Hf": 0.05, "Lu": 0.02, "Nb": 0.61}, "threshold_shift_V": -0.375, "largest_force_left_eV_per_angstrom": 0.466, "dopants": {"Lu": {"effective_coordination_number": 4.57, "oxygen_bond_angstrom": 2.162, "share_of_its_oxygens_on_Si": 0.11, "share_of_its_oxygens_on_Hf": 0.67}, "Nb": {"effective_coordination_number": 5.07, "oxygen_bond_angstrom": 1.978, "share_of_its_oxygens_on_Si": 0.08, "share_of_its_oxygens_on_Hf": 0.75}}, "Si_O_Si_bridges": 44, "oxygens_on_one_Si": 8, "O_O_bonds": 0}, "structure_from_the_learned_potentials": {"cell_angstrom": [10.5, 10.5, 28.0], "elements": "O O O Si O O Si Si O O O O O O Si O O Si Si O O O Si O O Si Si Si Si O O O Si Si O O O O O O O O O Si O Si O O O O O O Si Si Si O Si O Si O Si O O Si O Si Si O O O O O O O Hf Hf O O O Hf O O O Hf O Hf Hf O O O O Hf O Hf O O Hf O Hf O Hf O O Hf O Hf O O O O O O Hf O O O O Hf Hf Hf O O O O O Hf O Hf O O O Hf Hf Hf O O Hf O Hf O O O O O O O Lu O O Nb O O Lu Nb O O", "tags": "010101000100110001111001111100000010100001110011001100111000000011110011212111122111122221111111211112222122122221112211222111121211211221221121111111111111", "positions_angstrom": [[1.491, 1.993, 8.835], [2.454, 3.957, 10.374], [9.067, 2.102, 5.329], [5.342, 6.654, 11.953], [9.126, 8.83, 7.486], [4.182, 5.884, 11.104], [10.117, 4.784, 8.21], [3.852, 3.66, 6.498], [1.049, 8.034, 7.553], [3.019, 8.607, 10.43], [8.272, 7.332, 5.486], [5.706, 0.946, 8.056], [7.645, 2.173, 9.673], [0.332, 10.143, 8.954], [5.2, 6.271, 7.112], [8.322, 10.027, 5.291], [3.523, 3.583, 8.058], [0.774, 0.922, 9.816], [2.639, 5.512, 10.74], [9.744, 4.295, 9.732], [8.252, 8.997, 11.646], [2.605, 4.09, 5.585], [10.39, 8.672, 8.489], [1.789, 0.367, 10.97], [9.706, 6.78, 12.24], [8.972, 2.921, 10.371], [6.721, 9.428, 11.09], [0.484, 6.092, 13.041], [1.323, 4.971, 5.96], [8.034, 4.657, 5.682], [4.728, 7.453, 6.106], [4.507, 6.543, 8.56], [7.152, 0.854, 8.807], [3.943, 8.838, 6.402], [2.229, 6.503, 9.503], [4.949, 4.838, 6.408], [8.561, 3.404, 11.836], [9.481, 3.463, 7.506], [6.614, 1.457, 5.61], [8.233, 0.871, 7.588], [0.058, 4.29, 5.22], [7.13, 9.942, 9.596], [0.193, 5.903, 16.936], [3.341, 7.654, 9.083], [1.112, 4.947, 7.588], [1.286, 8.006, 5.941], [10.04, 1.694, 10.494], [1.684, 5.799, 12.006], [4.82, 10.1, 5.976], [6.773, 6.34, 7.373], [0.025, 4.81, 13.878], [9.963, 7.875, 9.835], [9.26, 3.594, 5.889], [5.319, 1.043, 6.465], [2.913, 2.795, 9.333], [4.616, 6.878, 13.404], [4.828, 1.597, 11.538], [9.29, 6.03, 7.571], [9.034, 8.709, 5.862], [0.013, 8.662, 5.212], [8.076, 6.075, 6.49], [2.578, 8.879, 5.552], [1.52, 6.485, 5.463], [8.101, 0.973, 5.965], [6.624, 5.709, 12.142], [2.15, 9.397, 11.556], [9.64, 8.164, 11.401], [0.52, 8.957, 12.019], [3.565, 8.89, 7.981], [4.25, 2.17, 6.069], [4.086, 1.91, 10.075], [5.749, 0.165, 11.604], [6.812, 5.505, 22.081], [8.96, 8.89, 14.616], [4.099, 5.742, 22.181], [9.885, 4.45, 15.709], [8.336, 8.052, 17.656], [0.657, 8.739, 16.367], [5.831, 2.77, 12.008], [4.216, 1.839, 22.22], [8.123, 0.39, 22.223], [0.577, 0.034, 18.604], [6.339, 4.364, 18.705], [9.2, 6.379, 18.412], [1.193, 0.323, 14.883], [6.881, 7.432, 21.395], [1.317, 3.698, 20.612], [5.178, 7.455, 22.614], [10.397, 3.622, 22.2], [5.676, 0.362, 18.861], [6.817, 2.329, 16.469], [2.457, 3.575, 16.976], [5.816, 8.068, 11.244], [0.35, 8.987, 14.393], [5.638, 9.498, 16.742], [5.544, 5.838, 16.454], [9.474, 9.212, 22.016], [10.415, 5.233, 20.106], [4.135, 5.592, 15.008], [2.942, 5.674, 16.813], [9.141, 9.998, 18.582], [7.94, 8.19, 22.788], [8.226, 6.315, 20.25], [9.09, 5.242, 21.775], [5.607, 2.088, 20.788], [1.612, 10.49, 16.897], [2.63, 2.248, 21.139], [4.81, 5.529, 20.366], [5.367, 7.263, 18.492], [2.245, 5.154, 21.618], [2.894, 0.131, 22.38], [8.399, 9.145, 20.306], [6.301, 4.01, 20.633], [4.589, 3.551, 17.121], [3.29, 9.724, 20.059], [0.308, 2.003, 20.154], [10.173, 6.902, 22.261], [4.089, 9.068, 21.85], [1.726, 7.264, 17.466], [7.034, 3.98, 12.952], [4.547, 3.789, 22.695], [5.407, 0.149, 22.341], [7.934, 3.429, 21.679], [2.411, 4.003, 18.904], [8.06, 4.02, 14.834], [4.48, 5.537, 18.333], [2.88, 1.563, 16.904], [9.301, 1.934, 21.558], [2.668, 6.794, 19.173], [0.122, 0.484, 22.168], [2.927, 3.893, 14.899], [7.502, 9.004, 16.01], [6.743, 0.249, 20.715], [4.697, 9.068, 18.552], [2.885, 9.141, 17.546], [2.793, 7.482, 22.076], [1.603, 0.352, 20.647], [3.585, 7.743, 15.475], [1.209, 6.959, 20.869], [5.714, 8.903, 20.447], [8.392, 1.092, 19.726], [8.363, 0.033, 16.888], [0.751, 8.928, 20.984], [1.037, 7.157, 14.131], [8.349, 4.946, 17.133], [4.142, 0.277, 15.047], [5.147, 1.248, 16.983], [5.636, 4.255, 14.562], [3.625, 1.535, 12.578], [6.65, 4.132, 16.375], [2.914, 9.276, 12.98], [0.23, 7.593, 18.902], [2.756, 1.777, 14.33], [4.383, 8.99, 14.4], [6.211, 8.86, 14.305], [0.58, 3.059, 16.355]]}, "structure_after_r2SCAN": {"cell_angstrom": [10.5, 10.5, 28.0], "elements": "O O O Si O O Si Si O O O O O O Si O O Si Si O O O Si O O Si Si Si Si O O O Si Si O O O O O O O O O Si O Si O O O O O O Si Si Si O Si O Si O Si O O Si O Si Si O O O O O O O Hf Hf O O O Hf O O O Hf O Hf Hf O O O O Hf O Hf O O Hf O Hf O Hf O O Hf O Hf O O O O O O Hf O O O O Hf Hf Hf O O O O O Hf O Hf O O O Hf Hf Hf O O Hf O Hf O O O O O O O Lu O O Nb O O Lu Nb O O", "tags": "010101000100110001111001111100000010100001110011001100111000000011110011212111122111122221111111211112222122122221112211222111121211211221221121111111111111", "positions_angstrom": [[1.491, 1.993, 8.835], [2.462, 3.959, 10.396], [9.067, 2.102, 5.329], [5.272, 6.78, 11.951], [9.126, 8.83, 7.486], [4.148, 5.934, 11.109], [10.117, 4.784, 8.21], [3.852, 3.66, 6.498], [1.049, 8.034, 7.553], [2.928, 8.657, 10.41], [8.272, 7.332, 5.486], [5.706, 0.946, 8.056], [7.635, 2.178, 9.661], [0.34, 10.122, 9.022], [5.2, 6.271, 7.112], [8.322, 10.027, 5.291], [3.523, 3.583, 8.058], [0.742, 0.954, 9.828], [2.617, 5.532, 10.744], [9.737, 4.31, 9.731], [8.204, 8.967, 11.564], [2.605, 4.09, 5.585], [10.39, 8.672, 8.489], [1.718, 0.458, 11.051], [9.636, 6.749, 12.133], [8.935, 2.953, 10.371], [6.706, 9.443, 10.995], [0.401, 6.132, 12.993], [1.323, 4.971, 5.96], [8.034, 4.657, 5.682], [4.728, 7.453, 6.106], [4.507, 6.543, 8.56], [7.152, 0.854, 8.807], [3.943, 8.838, 6.402], [2.218, 6.512, 9.499], [4.949, 4.838, 6.408], [8.503, 3.449, 11.822], [9.481, 3.463, 7.506], [6.614, 1.457, 5.61], [8.233, 0.871, 7.588], [0.058, 4.29, 5.22], [7.162, 9.894, 9.498], [-0.022, 6.058, 16.609], [3.333, 7.665, 9.09], [1.112, 4.947, 7.588], [1.286, 8.006, 5.941], [10.016, 1.731, 10.501], [1.663, 5.81, 12.019], [4.82, 10.1, 5.976], [6.773, 6.34, 7.373], [-0.057, 4.844, 13.813], [9.923, 7.8, 9.758], [9.26, 3.594, 5.889], [5.319, 1.043, 6.465], [2.9, 2.804, 9.322], [4.507, 7.02, 13.368], [4.874, 1.619, 11.442], [9.29, 6.03, 7.571], [9.034, 8.709, 5.862], [0.013, 8.662, 5.212], [8.076, 6.075, 6.49], [2.578, 8.879, 5.552], [1.52, 6.485, 5.463], [8.101, 0.973, 5.965], [6.574, 5.861, 12.147], [2.05, 9.431, 11.538], [9.566, 8.121, 11.296], [0.411, 8.974, 11.879], [3.565, 8.89, 7.981], [4.25, 2.17, 6.069], [4.028, 1.869, 10.034], [5.872, 0.274, 11.441], [6.483, 5.689, 21.776], [8.654, 8.877, 14.434], [3.771, 5.926, 21.875], [9.704, 4.478, 15.606], [8.206, 8.244, 17.401], [0.431, 8.938, 16.111], [5.772, 2.896, 11.799], [3.888, 2.023, 21.915], [7.795, 0.574, 21.917], [0.184, 0.184, 18.243], [6.093, 4.527, 18.407], [9.036, 6.537, 18.14], [0.754, 0.52, 14.573], [6.553, 7.616, 21.089], [0.989, 3.882, 20.306], [4.85, 7.639, 22.308], [10.069, 3.806, 21.895], [5.378, 0.389, 18.529], [6.544, 2.426, 16.387], [2.248, 3.663, 16.84], [5.722, 8.147, 11.146], [0.04, 9.108, 14.203], [5.166, 9.545, 16.371], [5.375, 5.961, 16.146], [9.146, 9.396, 21.71], [10.064, 5.402, 19.823], [3.93, 5.581, 14.78], [2.736, 5.724, 16.511], [8.751, 10.275, 18.26], [7.612, 8.374, 22.482], [7.898, 6.499, 19.944], [8.762, 5.426, 21.469], [5.278, 2.273, 20.482], [1.348, 10.802, 16.582], [2.302, 2.433, 20.833], [4.482, 5.713, 20.06], [5.476, 7.445, 18.179], [1.917, 5.339, 21.312], [2.566, 0.315, 22.074], [8.07, 9.33, 20.0], [5.973, 4.195, 20.327], [4.331, 3.681, 16.866], [2.953, 9.888, 19.779], [-0.024, 2.185, 19.842], [9.845, 7.086, 21.955], [3.761, 9.253, 21.545], [1.623, 7.467, 16.997], [6.913, 4.074, 12.853], [4.219, 3.973, 22.39], [5.079, 0.334, 22.035], [7.606, 3.613, 21.374], [2.008, 4.398, 18.649], [7.888, 4.082, 14.711], [4.342, 5.861, 18.004], [2.588, 1.725, 17.353], [8.973, 2.118, 21.252], [2.921, 7.328, 18.603], [-0.206, 0.668, 21.862], [2.693, 3.829, 14.676], [7.173, 9.073, 15.771], [6.415, 0.433, 20.409], [4.322, 9.066, 18.294], [2.579, 9.43, 17.214], [2.464, 7.666, 21.771], [1.275, 0.537, 20.342], [3.29, 7.767, 15.385], [0.881, 7.144, 20.563], [5.386, 9.087, 20.142], [8.024, 1.336, 19.424], [7.918, 0.171, 16.539], [0.423, 9.112, 20.678], [0.854, 7.277, 14.042], [8.173, 5.041, 16.996], [3.418, 0.472, 15.13], [4.748, 1.399, 16.806], [5.442, 4.257, 14.363], [3.786, 1.426, 12.574], [6.446, 4.205, 16.224], [2.717, 9.356, 13.0], [0.25, 7.564, 18.612], [2.338, 1.904, 13.845], [4.093, 9.192, 14.502], [5.872, 9.199, 14.055], [0.383, 3.051, 16.237]]}, "run_times": ["melt and quench of 2 cells with the learned potential PET-MAD, 64 runs (156 atoms): 2,317 to 8,830 s each on 4 vCPUs (AMD EPYC, Intel Xeon).", "r²SCAN relaxation, 128 runs (156 atoms): 82 to 700 s each on 16 vCPUs (AMD EPYC, Intel Xeon).", "HSE06 single point, 4 runs (156 atoms): 394 to 645 s each on 16 vCPUs (AMD EPYC, Intel Xeon)."]}